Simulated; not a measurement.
{"formula": "KBiS2", "space_group": "R-3m", "property": "Seebeck coefficient against doping and temperature", "of": {"carriers": "electrons"}, "method": {"name": "Boltzmann equation at a constant relaxation time, on HSE06's bands with spin–orbit coupling, as our own script fitted them to its levels and r²SCAN's", "program": "The DFT code and BoltzTraP2 26.3.1", "known_error": "In our only tests with gaps over 1 eV in r²SCAN, on three oxides and TiCoSb, whose gaps reach 2.2 eV, it fell short of all 14 measured coefficients, typically by a third."}, "notes": ["BoltzTraP2 interpolated the bands from 511 k-points that symmetry leaves distinct, and misses further points near the edges by about 1 meV.", "Each mass is that of one parabolic band with as many electrons and the same conductivity or Seebeck coefficient.", "While one sign of carrier conducts, the coefficient depends on how the relaxation time changes with energy, and not on its length. The second set of values has scattering in proportion to the density of states, which in doped crystals missed measurements by more, nearly always falling short, and sometimes had the wrong sign.", "The highest power factor is sought among the dopings of 10¹⁷ to 10²¹ per cm³ that give the coefficient the carriers' own sign, and leave the Fermi level within 0.5 eV of the gap.", "Doping only moves the Fermi level in the static crystal's bands, which is crude at 10²¹ per cm³. Phonon drag and polarons are left out, and whether the crystal can be so doped or so heated isn't calculated.", "The remaining notes are on the crystal's structure and ground state.", "Without spin–orbit coupling, the gap in r²SCAN+rVV10 of a compound of Pb, Bi or Po can be far wider than the real one, as it is in PbTe and Bi₂Te₃.", "With spin–orbit coupling a gap in r²SCAN+rVV10 is usually too narrow, so it needn't be nearer the real one than the gap without."], "caution": "Some of these results are doubtful; see the notes after them.", "values": {"net_doping_per_cm3": [1e+18, 1e+19, 1e+20, 1e+21], "seebeck_coefficient_microvolt_per_K": {"300 K": [-389, -202, -73, null], "600 K": [-492, -297, -129, null], "900 K": [-549, -352, -170, null]}, "seebeck_coefficient_with_scattering_by_density_of_states_microvolt_per_K": {"300 K": [-326, -144, -28, null], "600 K": [-421, -228, -75, null], "900 K": [-481, -286, -114, null]}, "seebeck_coefficient_by_axis_microvolt_per_K": {"a": {"300 K": [-390, -203, -75, null], "600 K": [-494, -300, -131, null], "900 K": [-551, -355, -171, null]}, "c": {"300 K": [-370, -180, -23, null], "600 K": [-441, -244, -55, null], "900 K": [-480, -283, -89, null]}}, "conductivity_over_relaxation_time_1e18_per_ohm_m_s": {"300 K": [0.086, 0.84, 7.0, null], "600 K": [0.075, 0.74, 6.5, null], "900 K": [0.066, 0.65, 5.9, null]}, "conductivity_over_relaxation_time_by_axis_1e18_per_ohm_m_s": {"a": {"300 K": [0.12, 1.2, 10, null], "600 K": [0.11, 1.1, 9.5, null], "900 K": [0.096, 0.95, 8.7, null]}, "c": {"300 K": [0.014, 0.13, 0.69, null], "600 K": [0.0093, 0.088, 0.52, null], "900 K": [0.0062, 0.059, 0.39, null]}}, "undoped_seebeck_coefficient_microvolt_per_K": {"900 K": -519}, "undoped_seebeck_coefficient_with_scattering_by_density_of_states_microvolt_per_K": {"900 K": -804}, "undoped_seebeck_coefficient_by_axis_microvolt_per_K": {"a": {"900 K": -520}, "c": {"900 K": -499}}, "undoped_conductivity_over_relaxation_time_1e18_per_ohm_m_s": {"900 K": 0.0017}, "undoped_conductivity_over_relaxation_time_by_axis_1e18_per_ohm_m_s": {"a": {"900 K": 0.0024}, "c": {"900 K": 0.00015}}, "undoped_carriers_of_each_sign_per_cm3": {"900 K": 2.1e+16}, "fermi_level_above_the_conduction_band_bottom_eV": {"300 K": [-0.05, 0.02, 0.15, null], "600 K": [-0.16, -0.04, 0.13, null], "900 K": [-0.3, -0.12, 0.09, null]}, "conductivity_mass_in_electron_masses": {"300 K": [0.33, 0.34, 0.4, null], "600 K": [0.38, 0.38, 0.43, null], "900 K": [0.43, 0.43, 0.47, null]}, "seebeck_mass_in_electron_masses": {"300 K": [0.44, 0.45, 0.55, null], "600 K": [0.49, 0.5, 0.54, null], "900 K": [0.51, 0.51, 0.53, null]}, "highest_power_factor_over_relaxation_time_1e10_W_per_m_K2_s": {"300 K": 4.0, "600 K": 11, "900 K": 17}, "doping_at_that_power_factor_per_cm3": {"300 K": 4e+19, "600 K": 8e+19, "900 K": 1e+20}, "seebeck_coefficient_at_that_power_factor_microvolt_per_K": {"300 K": -115, "600 K": -141, "900 K": -158}, "gap_of_these_bands_eV": 1.54}, "structure": {"cell": {"a": 4.105, "c": 22.032}, "sites": [["K", "3a", 0, 0, 0], ["Bi", "3b", 0, 0, 0.5], ["S", "6c", 0, 0, 0.2382]], "relaxed_in": "r²SCAN+rVV10", "starting_structure": "a measured one from the Crystallography Open Database"}, "ground_state": {"method": "r²SCAN+rVV10", "program": "dft", "energy_above_hull_meV_per_atom": 0, "magnetic_order": "none"}, "notes_on_the_results": {"notes": ["The bands are r²SCAN's, corrected by a fit to HSE06's own levels at 56 k-points. Near the edges the fit misses a point that is left out of it by about 1 meV, on average.", "The bands have a gap of 1.54 eV, against a gap of 1.25 eV in r²SCAN with spin–orbit coupling.", "Within 0.3 eV of their bottom, the conduction bands have minima at the zone-boundary point k = (0, 0, 1.5) (one valley). Here k is in the reciprocal axes of the conventional cell. Valleys with a barrier of under 15 meV between them count as one.", "The undoped values hang on the gap, and the coefficient above all on the assumption that electrons and holes have the same relaxation time. At 900 K they hold only for a perfect crystal, since a real one's defects can outnumber so few carriers. At 900 K the coefficient can be tens of μV/K off, since the sums count no state over 18 kT from the Fermi level. At 300 and 600 K the gap is too wide for the sums to give them.", "A null Seebeck coefficient at one doping is where the Fermi level would lie over 0.5 eV beyond the gap, which wasn't calculated.", "The values without an axis are for grains of all orientations side by side. It can conduct under 5% as well along c as it does at best, so the coefficient there is of little use.", "The remaining notes are on the crystal's structure and ground state.", "Learned potentials relaxed some other structures of this formula and put them higher, and DFT didn't calculate them, so one may still be lower."]}, "run_times": {"this_property": ["r²SCAN single point, 2 runs (4 atoms): 4 s (100 k-points) and 6 s (392 k-points) on 4 vCPUs (AMD EPYC).", "r²SCAN single point with band energies, 4 runs (4 atoms, 100 k-points): from 4 s (bands at 15 k-points) to 7 s (bands at 69 k-points) on 4 vCPUs (AMD EPYC), summing to 22 s.", "r²SCAN+SOC single point with band energies, 3 runs (4 atoms, 100 k-points): from 9 s (bands at 1 k-point) to 18 s (bands at 48 k-points) on 4 vCPUs (Intel Xeon), summing to 38 s.", "r²SCAN+SOC single point with band energies, 2 runs (4 atoms, 100 k-points): 15 s (bands at 236 k-points) and 25 s (bands at 266 k-points) on 16 vCPUs (Intel Xeon).", "Gaussian-process model of a hybrid's correction to the bands, 3 runs: 1 to 2 s each on 4 vCPUs (AMD EPYC), summing to 5 s.", "HSE06+SOC single point with band energies, 2 runs (4 atoms, 49 k-points, light settings): 55 s (bands at 20 k-points) and 57 s (bands at 28 k-points) on 16 vCPUs (Intel Xeon).", "BoltzTraP2, band interpolation and Boltzmann transport (4 atoms, 5 bands, 511 irreducible k-points): 7 s on 4 vCPUs (AMD EPYC).", "BoltzTraP2, band interpolation and search for valleys (4 atoms, 5 bands, 511 irreducible k-points): 5 s on 4 vCPUs (AMD EPYC).", "Together these used 46 vCPU-minutes."]}}